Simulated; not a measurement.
{"formula": "Nb4SiSb2", "space_group": "I4/mcm", "property": "electric field gradients and quadrupole couplings", "method": {"name": "r²SCAN", "program": "dft", "known_error": "In our tests on 74 crystals, 83 quadrupole couplings of various elements lay typically 10% from the measured ones, and within 25% four times in five, though small ones can be far off."}, "notes": ["The gradients are for atoms at rest. Vzz is the tensor's principal value of largest size. A coupling is the size of eQVzz/h, for the isotope's tabulated quadrupole moment Q (Stone, IAEA, INDC(NDS)-0833, 2021).", "Spin–orbit coupling is left out, which can move the gradients at and beside Sb. In our tests it moved some heavy elements' by next to nothing, and Bi's in Bi₂Se₃ by over half."], "caution": "Some of these results are doubtful; see the notes after them.", "values": {"sites": {"Nb": {"Vzz_1e21_V_per_m2": 4.05, "asymmetry": 0.8, "isotope": "93Nb", "quadrupole_coupling_size_MHz": 31.3, "highest_NQR_line_MHz": 4.94}, "Si": {"Vzz_1e21_V_per_m2": 3.35, "asymmetry": 0.0}, "Sb": {"Vzz_1e21_V_per_m2": 6.57, "asymmetry": 0.29, "Vzz_axis": "along c", "isotope": "121Sb", "quadrupole_coupling_size_MHz": 86.2, "highest_NQR_line_MHz": 25.4}}}, "structure": {"cell": {"a": 10.449, "c": 4.921}, "sites": [["Nb", "16k", 0.0842, 0.205, 0], ["Si", "4a", 0, 0, 0.25], ["Sb", "8h", 0.1423, 0.6423, 0]], "relaxed_in": "r²SCAN", "starting_structure": "a calculated one, made by putting other elements into a structure from the Materials Project or the Crystallography Open Database and relaxing it with the learned potential PET-OMat"}, "ground_state": {"method": "r²SCAN", "program": "dft", "energy_above_hull_meV_per_atom": 0, "magnetic_order": "none"}, "notes_on_the_results": {"notes": ["By Löwdin's projections, Sb's p orbital along the axis of Vzz holds 1.17 electrons, and the two across it 1.19 each on average. These counts move charge from anions to cations, so they compare only between sites with like neighbours, and to about 0.03 electron. In our tests an imbalance of under 0.2 electron followed the gradient poorly.", "At Nb and Si, a coarser mesh of k-points may change the gradient by up to a quarter, or by 0.04 × 10²¹ V/m² where it is small."]}, "run_times": {"this_property": ["r²SCAN single point with electric field gradients (14 atoms, 648 k-points): 12 s on 16 vCPUs (AMD EPYC).", "r²SCAN single point with electric field gradients (14 atoms, 320 k-points): 20 s on 4 vCPUs (AMD EPYC).", "r²SCAN single point (14 atoms, 320 k-points): 37 s on 4 vCPUs (AMD EPYC).", "Together these used 7.0 vCPU-minutes."]}}